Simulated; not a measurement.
{"series": "Core levels after adsorption of the compounds SiX4 on fluorinated monoclinic HfO₂(001), with 7.6 bridging F per nm²", "what_changes": "the ligands", "about": "These values are gathered from the members' own records, and the series may have further members that aren't given here. A pair of members is compared in the methods that have both. The methods disagree on it if two put it in opposite orders, each by more than any stated margin, and it's otherwise too close to tell if one is within that margin. Signs are counted likewise. A percentage is null where the mean size is within the margin. Agreement between methods doesn't show that they're right.", "quantities": [{"quantity": "Si 2p3/2 binding energy from the clean face's vacuum level, in eV", "methods_and_checks": ["Plane-wave PAW DFT in VASP 6.6.1, as the difference of total energies with and without a core hole, corrected on a surface for the hole's periodic images. Each functional takes the same structure, which r²SCAN+rVV10 in our DFT code relaxed, mostly from a learned potential's proposal. Each element's binding energies are tied to one measured line, so the functionals' agreement on their size shows little, and it's their changes between members that test them. The runs have a frozen core, and on our test molecules r²SCAN's 2p shifts of Al, Si, P and S were on average 6 to 7% larger than all-electron PySCF's, by up to 0.6 eV, and some metals' were off by as large a share or more. A small shift whose initial- and final-state parts nearly cancel can be off by a larger one. A member with unlike atoms of an element gives the sort that its note names. Unless the quantity names an element, that atom can be of another element from one member to the next, as the one that binds comes first. Outside metals each face has its own zero, its vacuum level, so a change of binding energy between faces includes that of their potentials, and spectra wouldn't show it as it stands. Members can differ in their site and coverage, and their own records have the known errors."], "members": [{"member": "SiH4", "note": "2p3/2 of Si in SiH4, bonded to 4 H; its sort is unchecked against measurements", "r²SCAN": 106.83, "HSE06": 106.88, "PBEsol": 106.73}, {"member": "SiF4", "note": "2p3/2 of Si in SiF4, bonded to 4 F, and to O of the surface; its sort is unchecked against measurements", "r²SCAN": 109.8, "HSE06": 109.93, "PBEsol": 109.45}], "agreement": {"margin": 0.1, "all methods": {"on_each_member's_sign": {"agree": 2, "disagree": 0}, "on_each_pair's_order": {"agree": 1, "disagree": 0}}, "HSE06 against r²SCAN": {"on_each_member's_sign": {"agree": 2, "disagree": 0}, "on_each_pair's_order": {"agree": 1, "disagree": 0}, "mean_difference": 0.09, "mean_absolute_difference_as_percent_of_the_mean_size": 0.1, "mean_absolute_difference_in_changes_between_members_as_percent_of_their_mean_size": 2.7}, "PBEsol against r²SCAN": {"on_each_member's_sign": {"agree": 2, "disagree": 0}, "on_each_pair's_order": {"agree": 1, "disagree": 0}, "mean_difference": -0.225, "mean_absolute_difference_as_percent_of_the_mean_size": 0.2, "mean_absolute_difference_in_changes_between_members_as_percent_of_their_mean_size": 8.4}}}, {"quantity": "shift of the named atom's line from the free molecule's, in eV", "methods_and_checks": ["Plane-wave PAW DFT in VASP 6.6.1, as the difference of total energies with and without a core hole, corrected on a surface for the hole's periodic images. Each functional takes the same structure, which r²SCAN+rVV10 in our DFT code relaxed, mostly from a learned potential's proposal. Each element's binding energies are tied to one measured line, so the functionals' agreement on their size shows little, and it's their changes between members that test them. The runs have a frozen core, and on our test molecules r²SCAN's 2p shifts of Al, Si, P and S were on average 6 to 7% larger than all-electron PySCF's, by up to 0.6 eV, and some metals' were off by as large a share or more. A small shift whose initial- and final-state parts nearly cancel can be off by a larger one. A member with unlike atoms of an element gives the sort that its note names. Unless the quantity names an element, that atom can be of another element from one member to the next, as the one that binds comes first. Outside metals each face has its own zero, its vacuum level, so a change of binding energy between faces includes that of their potentials, and spectra wouldn't show it as it stands. Members can differ in their site and coverage, and their own records have the known errors."], "members": [{"member": "SiH4", "note": "2p3/2 of Si in SiH4, bonded to 4 H; counted from free SiH4's Si bonded to 4 H; its sort is unchecked against measurements", "r²SCAN": -0.27, "HSE06": -0.22, "PBEsol": -0.37}, {"member": "SiF4", "note": "2p3/2 of Si in SiF4, bonded to 4 F, and to O of the surface; counted from free SiF4's Si bonded to 4 F; its sort is unchecked against measurements", "r²SCAN": -2.07, "HSE06": -2.04, "PBEsol": -2.14}], "agreement": {"margin": 0.1, "all methods": {"on_each_member's_sign": {"agree": 2, "disagree": 0}, "on_each_pair's_order": {"agree": 1, "disagree": 0}}, "HSE06 against r²SCAN": {"on_each_member's_sign": {"agree": 2, "disagree": 0}, "on_each_pair's_order": {"agree": 1, "disagree": 0}, "mean_difference": 0.04, "mean_absolute_difference_as_percent_of_the_mean_size": 3.4, "mean_absolute_difference_in_changes_between_members_as_percent_of_their_mean_size": 1.1}, "PBEsol against r²SCAN": {"on_each_member's_sign": {"agree": 2, "disagree": 0}, "on_each_pair's_order": {"agree": 1, "disagree": 0}, "mean_difference": -0.085, "mean_absolute_difference_as_percent_of_the_mean_size": 7.3, "mean_absolute_difference_in_changes_between_members_as_percent_of_their_mean_size": 1.7}}}, {"quantity": "shift from the substrate's own line, of a surface atom that the species has changed, in eV", "methods_and_checks": ["Plane-wave PAW DFT in VASP 6.6.1, as the difference of total energies with and without a core hole, corrected on a surface for the hole's periodic images. Each functional takes the same structure, which r²SCAN+rVV10 in our DFT code relaxed, mostly from a learned potential's proposal. Each element's binding energies are tied to one measured line, so the functionals' agreement on their size shows little, and it's their changes between members that test them. The runs have a frozen core, and on our test molecules r²SCAN's 2p shifts of Al, Si, P and S were on average 6 to 7% larger than all-electron PySCF's, by up to 0.6 eV, and some metals' were off by as large a share or more. A small shift whose initial- and final-state parts nearly cancel can be off by a larger one. A member with unlike atoms of an element gives the sort that its note names. Unless the quantity names an element, that atom can be of another element from one member to the next, as the one that binds comes first. Outside metals each face has its own zero, its vacuum level, so a change of binding energy between faces includes that of their potentials, and spectra wouldn't show it as it stands. Members can differ in their site and coverage, and their own records have the known errors."], "members": [{"member": "SiH4", "note": "4f7/2 of surface Hf bonded to 4 O, 2 F and H; its sort is unchecked against measurements", "r²SCAN": 0.14, "HSE06": 0.14, "PBEsol": 0.13}, {"member": "SiF4", "note": "4f7/2 of surface Hf bonded to 4 O and 2 F, and to F of the species; the mean of 1 at 0.40 and 1 at 0.88 in r²SCAN; its sort is unchecked against measurements", "r²SCAN": 0.64, "HSE06": 0.68, "PBEsol": 0.61}], "agreement": {"margin": 0.1, "all methods": {"on_each_member's_sign": {"agree": 2, "disagree": 0}, "on_each_pair's_order": {"agree": 1, "disagree": 0}}, "HSE06 against r²SCAN": {"on_each_member's_sign": {"agree": 2, "disagree": 0}, "on_each_pair's_order": {"agree": 1, "disagree": 0}, "mean_difference": 0.02, "mean_absolute_difference_as_percent_of_the_mean_size": 5.1, "mean_absolute_difference_in_changes_between_members_as_percent_of_their_mean_size": 8.0}, "PBEsol against r²SCAN": {"on_each_member's_sign": {"agree": 2, "disagree": 0}, "on_each_pair's_order": {"agree": 1, "disagree": 0}, "mean_difference": -0.02, "mean_absolute_difference_as_percent_of_the_mean_size": 5.1, "mean_absolute_difference_in_changes_between_members_as_percent_of_their_mean_size": 4.0}}}]}